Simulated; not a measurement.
{"formula": "CsCrP2O7", "space_group": "P2_1/c", "property": "orbital make-up of the electronic states", "method": {"name": "r²SCAN+U (U = 1 eV on Cr), with Löwdin's projections of the states", "program": "our DFT code", "known_error": "In our tests on eleven compounds of Cr to Ni, VASP's U, which acts on other orbitals than our DFT code's, gave the d states 1 to 9 points more of the valence edge, in one made the lowest empty state another band's, and moved the d states' centre up by up to 0.4 eV and the anion's p down by up to 0.6 in the five where those were compared, while another choice of orbitals often changes a share by 10 to 60% of itself."}, "notes": ["Our DFT code projects the states on free atoms' orbitals, made orthogonal by Löwdin's method, and our own script averages over energy, so counts and shares are approximate.", "A shell's centre is the mean energy of the middle 80% of its filled states, over all its element's atoms, and its marks are the means around their 10% and 90% points. Its count includes its share of the bonds, so a formally empty shell has one too.", "What a shell has below the lowest energy that is counted, as in the 2s bands of N, O and F, is left out, so its count can be short.", "Energies are from the valence-band top, and states are counted down to −12 eV, or −17 for Cs 5p. A shell may have gaps between its marks, so its centre is a mean and needn't be a level. Weight in a distant band can pull a mark far out, and the centre too.", "The U lowers the filled states of the shell that it acts on and raises the empty ones, so these figures depend on its size.", "The shares of the highest filled and the lowest empty state are means over any states that are degenerate with them. Those within 0.3 eV can differ, since a flatter band nearby can outweigh that state.", "The rest of the states lies in shells that aren't named, such as most elements' outer s, or in no orbital, as between the atoms. Most metals' empty p shells aren't projected on, so their neighbours' counts and shares take in part of that weight.", "The empty d shell of Cs isn't projected on, so the other atoms' shares take in part of that weight.", "These states are calculated without spin–orbit coupling, which would split Cs 5p.", "The remaining notes are on the crystal's structure and ground state.", "In our tests on oxides, the gap in r²SCAN with a U missed measured ones by 0.5 eV on average, and was about as often too wide as too narrow.", "r²SCAN+U can choose the wrong magnetic order, or give one to a crystal that really has none."], "structure": {"cell": {"a": 7.689, "b": 9.898, "c": 8.348, "beta": 104.98}, "sites": [["Cs", "4e", 0.197, 0.2049, 0.04], ["Cr", "4e", 0.2407, 0.6016, 0.2592], ["P", "4e", 0.1292, 0.5947, 0.8335], ["P", "4e", 0.4232, 0.6264, 0.6827], ["O", "4e", 0.0173, 0.0031, 0.7673], ["O", "4e", 0.0935, 0.738, 0.7652], ["O", "4e", 0.1548, 0.5846, 0.0172], ["O", "4e", 0.3151, 0.5459, 0.7964], ["O", "4e", 0.318, 0.6022, 0.5059], ["O", "4e", 0.3889, 0.0668, 0.7698], ["O", "4e", 0.434, 0.7255, 0.2361]], "relaxed_in": "r²SCAN+U (U = 1 eV on Cr)", "starting_structure": "a calculated one from the Materials Project"}, "values": {"filled_shells": {"Cs 5p": {"electrons_per_atom": 6.0, "centre_eV": -6.17, "lower_mark_eV": -6.7, "upper_mark_eV": -4.4}, "Cr 3d": {"electrons_per_atom": 4.0, "centre_eV": -2.17, "lower_mark_eV": -6.0, "upper_mark_eV": -0.1}, "P 3p": {"electrons_per_atom": 1.1, "centre_eV": -5.79, "lower_mark_eV": -8.8, "upper_mark_eV": -2.5}, "O 2p": {"electrons_per_atom": 5.1, "centre_eV": -3.46, "lower_mark_eV": -7.2, "upper_mark_eV": -1.0}}, "shares_within_0.3_eV_of_the_valence_band_top_percent": {"Cr 3d": 49, "O 2p": 46, "P 3p": 1, "the rest": 4}, "shares_within_0.3_eV_of_the_conduction_band_bottom_percent": {"Cr 3d": 71, "O 2p": 12, "P 3p": 2, "the rest": 15}, "shares_of_the_highest_filled_state_percent": {"O 2p": 51, "Cr 3d": 46, "P 3p": 1, "the rest": 3}, "shares_of_the_lowest_empty_state_percent": {"Cr 3d": 72, "O 2p": 11, "P 3p": 2, "the rest": 15}}, "ground_state": {"method": "r²SCAN+U", "program": "our DFT code", "energy_above_hull_meV_per_atom": 0, "magnetic_order": "antiferromagnetic"}, "notes_on_the_results": {"notes": ["The highest energy at which Cs 5p holds most of the states is −6.09 eV, with no empty range between that and the next filled states."]}, "run_times": {"this_property": ["Our DFT code, r²SCAN+U single point with density of states (44 atoms, 36 k-points, 336-point k-mesh for the density of states, spin-polarised): 10 min on 16 vCPUs (AMD EPYC)."]}}